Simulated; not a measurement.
{"defect": "N in place of O", "place": "5.0 Å into the amorphous Al₂SiO₅ from interface 2, the N face, (000-1), of GaN under Al₂SiO₅", "stack": "Al₂SiO₅ on GaN(0001)", "series": ["N on the O site of amorphous Al₂SiO₅ in a stack of Al₂SiO₅ on GaN(0001), by its depth at interface 2, the N face, (000-1), of GaN under Al₂SiO₅"], "model": "The clean cell has 275 atoms and is 11.5 × 11.5 Å in the plane. It repeats 13 Å of GaN and 11 Å of amorphous Al₂SiO₅, with no vacuum. The cell is a periodic stack of 13 Å of GaN(0001), at its own r²SCAN lattice in the plane, and 11 Å of amorphous Al₂SiO₅, of about 2.8 g/cm³. The channel's two faces have 14 Ga–O, 7 N–Al, 5 N–Si, 3 N–H and 1 Ga–H bonds. The film has just enough oxygen to close every shell. The learned potentials NEP89 and PET-MAD melted the film and cooled it over about 110 ps, with restraints that kept the faces' chosen bonds, the layers and a small dipole, and kept it from crystallising. It was chosen from several such quenches for a clean gap and a weak field in the channel, in r²SCAN. r²SCAN made and undid 12 defects in it, to let it settle, and relaxed its atoms and its period. A real interface has many local structures, and this is only one model.", "method": "Plane-wave PAW DFT in our DFT code, with waves that fade out about a cutoff of 510 eV and end at 561, the one k-point (¼, ¼, ¼) and 0.01 eV of Gaussian smearing. The meta-GGA r²SCAN and the screened hybrid HSE06 each relaxed all the atoms, at a fixed lattice. The learned potential PET-MAD, which knows no charge, relaxed 52 starts near this site and proposed 18 forms. Rough neutral single points, and then the relaxed states' orbitals, suggested which charges could be stable with the Fermi level between about -0.9 and 4.8 eV on HSE06's scale below. No charge past ±4 was tried, nor past ±2 in a cell that differs from the clean one only by an O atom or an added H. This case is an exception, as its search went on to +5. r²SCAN relaxed the likeliest forms, and some that were built by rule, with the charge +3, +2, +1, 0 or −1. In each charge that it held, it also relaxed any new form among the lowest two that another learned potential found from those forms and 32 or more distortions. That search had two rounds, whose starts and forms are counted together, repeats included. The second had more and other distortions, and handed up to twice as many forms to r²SCAN. In the end, in the model of the images, one Gaussian and its dipole were replaced, unless that gave a lower energy, by three Gaussian charges of either sign, at the defect's centre and 4 Å above and below it, which add up to its own and are fitted to the far atoms' potential. The forms were then ranked again. HSE06 relaxed the lowest of them and further starts, with the charge +5, +4, +3, +2, +1, 0 or −1. Each charge's lowest state was then solved again, in every functional, with a free spin and a search for lower electronic states. A charge counts only if it stays at the defect. Its periodic images are removed by this study's own solution of Komsa and Pasquarello's model, with a Gaussian charge and a fitted dipole between layers of calculated permittivity, lined up at the far atoms. As a check, HSE06 relaxed each state again in a cell of twice the area, without that search. A layer's band edges are calculated apart, in the same functional on a k-mesh, and lined up by the potential at its inner atoms. They are the bulk material's, and lack a thin layer's confinement, though a monolayer's are those of the lone sheet. A crystal's have r²SCAN's shift from spin–orbit coupling, which nothing else has, and a glass's lie in the tails of its bands. No energy has vibrations or temperature.", "known_errors": "Against 10 measured levels of dangling bonds at Si and SiC under SiO₂, HSE06 was 0.58 eV off on average (28% of the gap). That failed our check, as it did no better between like cases than predicting no change. On Si its +1/0 levels were on average 0.31 eV too low (28%), and its 0/−1 levels 0.13 eV too high (12%). On SiC those of a C adatom over a second-layer C, which may not be the measured centre, were 2.01 eV too high (62%). On the hollow site, which was tried afterwards, its +1/0 level was 0.43 eV too low (13%), and its 0/−1 level 0.92 eV too high (28%). Against 46 measured levels of main-group defects in bulk crystals, placed in the middle of such stacks' channels, HSE06 gave a value for 43, and was 0.13 eV off on average (7% of the gap). That missed our marks, but beat predicting no change between like cases. Against 24 measured levels of transition metals placed likewise, HSE06 was 0.18 eV off on average (13% of the gap). That passed our check. Against 9 measured levels in insulators, which are less surely assigned, HSE06 gave a value for 7, and was 0.54 eV off on average (8% of the insulator's calculated gap), mostly too low. That missed our marks, but beat predicting no change between like cases. Against 36 measured valence offsets at insulators, HSE06 was 0.73 eV off on average (36% of their size), mostly too low. That missed our marks, but beat predicting no change between like cases. HSE06's isotropic hyperfine couplings were a median of 22% from 9 measured ones. That missed our marks, but beat predicting no change between like cases. A 4×4 k-mesh moved r²SCAN's formation energies of seven defects by up to 0.03 eV (about 1%) in a stack on Si that is 12 Å wide, and a Si vacancy's by 0.18 eV (about 5%) in one of 11 Å. The search for forms had one round unless the method says two, and it can miss a lower one, above all in a glass. After one round, a harder search put some charge over 0.1 eV lower in r²SCAN in 18 of 70 random defects, by 0.55 eV on average (19% of those formation energies) and up to 1.3. After two, a third round did so in 8 of 50 others, by 0.47 eV on average (23% of those formation energies) and up to 1.0. A state with fewer than two unpaired electrons had our DFT code's light search for lower electronic states, and its standard one lowered none of 180 such states. In 139 defects, VASP's r²SCAN levels on the same structures differed by 0.02 eV on average (0.8% of the first layer's HSE06 gap).", "notes": ["In HSE06 these atoms have left their sites in the clean stack, by up to 3.3 Å: in charge +5 and +4, N276 and O225; in charge +3, O225; in charge −1, Al174. The energies and levels of such a charge include that rearrangement.", "In HSE06's charge +5 and +4 the stack has rebonded well beyond the defect, and an atom over 5 Å away has moved by over 1 Å. Its energy and levels include that rearrangement.", "In a cell of twice the area, charge −1 relaxed to other bonds, which is part of its change there.", "In HSE06's charge +5 and +4 the atoms that have moved or rebonded reach nearly or right across the cell, so that form may need its own periodic images. ", "The defect may have further levels in its own layer's wider gap, since a charge whose orbital lies in the bands of GaN can't be kept on it here.", "A level within about 1 eV of an edge of amorphous Al₂SiO₅ may be that of a carrier which the glass traps by itself, beside the defect.", "At a level outside the gap of GaN, one of the two charges would in time give its carrier to those bands. It stays at the defect here, since this thin cell's gap is wider or its own atoms hold it.", "In the cell of twice the area, the stack rearranged far from the defect in charge +3 and +2, so that gives no check."], "conventions": "Edges, levels and orbitals count from each functional's own valence edge of GaN, where that layer comes nearest to the defect. A formation energy has the Fermi level there, and exchanges atoms with N₂ molecules and O₂ molecules. Atoms keep their numbers in the clean stack. The near atoms' places count from the defect's centre, with z across the layers. Each is at its periodic image nearest that, so a bond may cross the cell's edge. An IAO charge is an atom's charge in our DFT code's intrinsic atomic orbitals. A distortion includes any shift of whole layers against each other, which so small a cell can exaggerate.", "the_site_in_the_clean_stack_in_HSE06": {"atoms": [{"atom": "O216", "bonds_angstrom": ["Al 1.780", "Al 1.826", "Al 1.860"], "bond_angles_degrees": [98.4, 121.6, 135.1], "iao_charge": -0.91}]}, "band_edges_eV": {"HSE06": {"GaN": {"valence": 0.0, "conduction": 3.21}, "amorphous Al₂SiO₅": {"valence": -0.87, "conduction": 4.84}}, "HISS": {"GaN": {"valence": 0.0, "conduction": 4.06}, "amorphous Al₂SiO₅": {"valence": -1.13, "conduction": 5.63}}, "TASK": {"GaN": {"valence": 0.0, "conduction": 3.11}, "amorphous Al₂SiO₅": {"valence": -0.69, "conduction": 5.83}}, "r²SCAN": {"GaN": {"valence": 0.0, "conduction": 2.36}, "amorphous Al₂SiO₅": {"valence": -0.63, "conduction": 3.98}}, "G₀W₀ from HSE06, in the bulk crystal, on HSE06's scale, with no like correction to the defect's levels": {"known_error": "G₀W₀'s edges aren't shown to be better than the hybrids'. It has no vertex terms or vibrations, its gap of Si is 1.41 eV, or 26% over the 1.12 measured at room temperature, and a start from r²SCAN made seven crystals' gaps 6 to 15% narrower.", "GaN": {"valence": -0.8, "conduction": 3.11}}}, "lowest held charges as the Fermi level rises through the gap of GaN": {"HSE06": ["+4", "+1", "0", "−1"], "HISS": ["+4", "+1", "0", "−1"], "TASK": ["+4", "+1", "0", "−1"], "r²SCAN": ["+1", "0", "−1"]}, "charge_transition_levels": [{"charges": "+5/+4", "eV": {"HSE06": -0.4, "HISS": -0.14, "TASK": -0.85}, "against GaN": {"under the valence edge": ["HSE06", "HISS", "TASK"]}, "in_HSE06": {"both_charges_can_be_the_lowest": true, "mass_weighted_distortion_angstrom_root_u": 13.9, "note": "The two charges differ in their bonds, so the distortion and any relaxation energy include that rebonding, which may have a barrier.", "note_on_the_distortion": "Its largest move is O249's, about 5 Å from the defect, and may be a rearrangement of the stack's own. The atoms within 5 Å of the defect give 7.9 Å√u.", "from the edges of GaN, eV": {"over_valence": -0.4, "under_conduction": 3.62}, "from the edges of amorphous Al₂SiO₅, eV": {"over_valence": 0.47, "under_conduction": 5.25}, "at the fixed atoms of charge +5": {"vertical_level_eV": 1.7, "relaxation_energy_eV": 2.11}}}, {"charges": "+4/+3", "eV": {"HSE06": 1.35, "HISS": 1.76, "TASK": 0.98}, "against GaN": {"in the gap": ["HSE06", "HISS", "TASK"]}, "in_HSE06": {"both_charges_can_be_the_lowest": false, "note": "The two charges differ in their bonds, so the distortion and any relaxation energy include that rebonding, which may have a barrier.", "from the edges of GaN, eV": {"over_valence": 1.35, "under_conduction": 1.86}, "from the edges of amorphous Al₂SiO₅, eV": {"over_valence": 2.22, "under_conduction": 3.5}, "at the fixed atoms of charge +4": {"vertical_level_eV": 3.06, "relaxation_energy_eV": 1.71}}}, {"charges": "+4/+1", "eV": {"HSE06": 0.56, "HISS": 0.95, "TASK": 0.0}, "against GaN": {"in the gap": ["HSE06", "HISS", "TASK"]}, "in_HSE06": {"both_charges_can_be_the_lowest": true, "note": "The two charges differ in their bonds, so the distortion and any relaxation energy include that rebonding, which may have a barrier.", "from the edges of GaN, eV": {"over_valence": 0.56, "under_conduction": 2.65}, "from the edges of amorphous Al₂SiO₅, eV": {"over_valence": 1.43, "under_conduction": 4.28}}}, {"charges": "+3/+2", "eV": {"HSE06": -0.09, "HISS": 0.16, "TASK": -0.63}, "against GaN": {"under the valence edge": ["HSE06", "TASK"], "in the gap": ["HISS"]}, "in_HSE06": {"both_charges_can_be_the_lowest": false, "note": "The two charges differ in their bonds, so the distortion and any relaxation energy include that rebonding, which may have a barrier.", "from the edges of GaN, eV": {"over_valence": -0.09, "under_conduction": 3.3}, "from the edges of amorphous Al₂SiO₅, eV": {"over_valence": 0.79, "under_conduction": 4.93}, "at the fixed atoms of charge +3": {"vertical_level_eV": 2.17, "relaxation_energy_eV": 2.26}}}, {"charges": "+2/+1", "eV": {"HSE06": 0.42, "HISS": 0.92, "TASK": -0.34}, "against GaN": {"in the gap": ["HSE06", "HISS"], "under the valence edge": ["TASK"]}, "in_HSE06": {"both_charges_can_be_the_lowest": false, "note": "The two charges differ in their bonds, so the distortion and any relaxation energy include that rebonding, which may have a barrier.", "from the edges of GaN, eV": {"over_valence": 0.42, "under_conduction": 2.79}, "from the edges of amorphous Al₂SiO₅, eV": {"over_valence": 1.3, "under_conduction": 4.42}, "at the fixed atoms of charge +2": {"vertical_level_eV": 2.79, "relaxation_energy_eV": 2.37}}}, {"charges": "+1/0", "eV": {"HSE06": 1.17, "HISS": 1.34, "TASK": 0.24, "r²SCAN": 0.42}, "against GaN": {"in the gap": ["HSE06", "HISS", "TASK", "r²SCAN"]}, "in_HSE06": {"both_charges_can_be_the_lowest": true, "mass_weighted_distortion_angstrom_root_u": 11.5, "note": "The two charges differ in their bonds, so the distortion and any relaxation energy include that rebonding, which may have a barrier.", "from the edges of GaN, eV": {"over_valence": 1.17, "under_conduction": 2.04}, "from the edges of amorphous Al₂SiO₅, eV": {"over_valence": 2.04, "under_conduction": 3.68}, "eV in a cell of twice the area": 1.11}}, {"charges": "0/−1", "eV": {"HSE06": 1.4, "HISS": 2.13, "TASK": 0.4, "r²SCAN": 0.81}, "against GaN": {"in the gap": ["HSE06", "HISS", "TASK", "r²SCAN"]}, "in_HSE06": {"both_charges_can_be_the_lowest": true, "mass_weighted_distortion_angstrom_root_u": 19.7, "note": "The two charges differ in their bonds, so the distortion and any relaxation energy include that rebonding, which may have a barrier.", "from the edges of GaN, eV": {"over_valence": 1.4, "under_conduction": 1.81}, "from the edges of amorphous Al₂SiO₅, eV": {"over_valence": 2.27, "under_conduction": 3.44}, "at the fixed atoms of charge 0": {"vertical_level_eV": 3.75, "relaxation_energy_eV": 2.35}, "eV in a cell of twice the area": 1.54}}], "U = E(q+1) + E(q−1) − 2E(q), in eV, by q": {"+4": {"HSE06": 1.75, "HISS": 1.9, "TASK": 1.83}, "+3": {"HSE06": -1.43, "HISS": -1.6, "TASK": -1.61}, "+2": {"HSE06": 0.51, "HISS": 0.76, "TASK": 0.29}, "+1": {"HSE06": 0.74, "HISS": 0.42, "TASK": 0.58}, "0": {"HSE06": 0.23, "HISS": 0.79, "TASK": 0.16, "r²SCAN": 0.39}}, "charge_states": [{"charge": "+5", "formation_energy_eV": {"HSE06": 2.53, "HISS": 0.97}, "in_HSE06": {"net_spin_moment_mu_B": 0, "atoms": [{"atom": "N276", "bonds_angstrom": {"O225": 1.189, "O248": 1.303, "Al222": 2.132}, "bond_angles_degrees": [116.3, 119.5, 122.5], "iao_charge": 0.41}, {"atom": "O171", "bonds_angstrom": {"Si179": 1.718, "Al253": 1.807, "Al230": 2.058}, "bond_angles_degrees": [97.4, 126.1, 136.0], "iao_charge": -0.86, "iao_charge_in_the_clean_stack": -0.88}, {"atom": "Al174", "bonds_angstrom": {"O266": 1.729, "O270": 1.754, "O211": 1.818, "O250": 1.861}, "bond_angles_degrees": [86.4, 88.9, 111.9, 112.4, 120.6, 131.3], "iao_charge": 1.41, "iao_charge_in_the_clean_stack": 1.35}, {"atom": "Al176", "bonds_angstrom": {"O180": 1.658, "O187": 1.796, "O218": 1.834, "O236": 1.949}, "bond_angles_degrees": [103.6, 105.1, 105.2, 106.0, 115.9, 121.8], "iao_charge": 1.4, "iao_charge_in_the_clean_stack": 1.39}, {"atom": "O241", "bonds_angstrom": {"Si209": 1.597, "Al178": 1.712}, "bond_angles_degrees": [155.6], "iao_charge": -0.93, "iao_charge_in_the_clean_stack": -0.88}, {"atom": "Al184", "bonds_angstrom": {"O191": 1.766, "O207": 1.801, "O188": 1.804, "N10": 1.831}, "bond_angles_degrees": [100.7, 101.2, 105.3, 110.4, 116.6, 123.5], "iao_charge": 1.28, "iao_charge_in_the_clean_stack": 1.26}, {"atom": "O251", "bonds_angstrom": {"Si169": 1.711, "Al230": 1.862, "Al253": 2.099}, "bond_angles_degrees": [94.2, 129.5, 131.5], "iao_charge": -0.88, "iao_charge_in_the_clean_stack": -0.9}, {"atom": "Si199", "bonds_angstrom": {"O197": 1.552, "O266": 1.587, "O214": 1.683, "O248": 1.692}, "bond_angles_degrees": [99.6, 105.4, 110.7, 110.7, 112.8, 116.7], "iao_charge": 1.82, "iao_charge_in_the_clean_stack": 1.77}], "new_bonds_angstrom": {"O171–Al230": 2.06, "Al176–O236": 1.95, "O182–Al222": 1.86, "Si199–O214": 1.68, "Al208–O257": 1.91, "Al208–O264": 1.98, "O217–Al222": 1.9, "Al222–N276": 2.13, "O225–N276": 1.19, "Al232–O270": 1.95, "O244–Al271": 1.87, "O248–N276": 1.3, "O251–Al253": 2.1}, "broken_bonds_angstrom": {"O171–Al174": 3.13, "Al176–O241": 2.91, "Al184–O251": 2.55, "Si199–O225": 3.65, "Al212–O247": 2.82, "Al222–O248": 3.04, "Al223–O233": 2.94, "Al230–O266": 2.48, "O248–Al271": 3.12, "O274–Si275": 3.01}, "largest_move_of_a_host_atom_angstrom": {"within 5 Å": 2.85, "beyond": 1.06}, "localised_orbitals": [{"eV": 0.66, "spin": "both", "filling": 0.0, "share_on_the_near_atoms": 0.97, "largest_shares": {"N276": 0.47, "O225": 0.3, "O248": 0.12}}], "included_correction_for_periodic_images_eV": 3.61, "near_atoms_angstrom": {"O225": [0.32, -0.93, 0.77], "N276": [0.47, -1.49, -0.28], "O241": [0.24, 1.78, -0.27], "O219": [-2.01, -0.16, -0.71], "Al178": [-1.29, 1.46, -0.97], "Al222": [-1.14, -1.55, -1.67], "O267": [-0.06, -0.27, -2.59], "O248": [1.52, -2.26, -0.38], "Al208": [1.77, -0.1, 2.11], "O190": [1.18, 1.54, 2.08], "Si209": [1.26, 2.49, 0.74], "O274": [2.9, -1.02, 1.33], "O263": [-1.55, -2.99, -0.63], "Si255": [0.26, 1.26, -3.28], "O185": [-1.13, 1.99, -2.71], "O218": [-2.3, 2.7, -0.26], "Si199": [2.77, -2.42, -1.5], "O197": [2.84, -1.36, -2.63], "O236": [0.45, 3.99, 1.06], "Al176": [-1.48, 3.74, 1.01], "O180": [-1.87, 3.06, 2.47], "O250": [-4.17, -2.41, 0.03], "O266": [4.1, -2.49, -0.63], "Al230": [3.83, -2.36, 1.83], "O214": [2.4, -3.94, -2.13], "O211": [-5.18, -0.36, -1.04], "O191": [3.96, -1.6, 3.76], "O187": [-2.11, 5.4, 0.73], "Si169": [-5.51, 0.07, 1.97], "O251": [5.49, -1.54, 1.63], "Al253": [-4.91, -3.35, 1.7], "Al174": [5.76, -2.09, -0.95], "O207": [-5.1, -0.13, 3.59], "O270": [-5.05, -3.06, -2.26], "O188": [-4.67, -2.87, 3.45], "O171": [4.93, -4.03, 1.35], "Al184": [5.67, -1.68, 4.17], "Si179": [4.6, -5.56, 0.63], "N10": [5.58, -1.91, 5.99]}}}, {"charge": "+4", "formation_energy_eV": {"HSE06": 2.12, "HISS": 0.83}, "in_HSE06": {"net_spin_moment_mu_B": 1, "atoms": [{"atom": "N276", "bonds_angstrom": {"O225": 1.29, "O248": 1.368, "Al222": 1.987}, "bond_angles_degrees": [112.8, 118.7, 119.1], "iao_charge": 0.17}, {"atom": "O171", "bonds_angstrom": {"Si179": 1.647, "Al253": 1.736}, "bond_angles_degrees": [137.2], "iao_charge": -0.9, "iao_charge_in_the_clean_stack": -0.88}, {"atom": "Al174", "bonds_angstrom": {"O266": 1.783, "O270": 1.822, "O211": 1.862, "O250": 1.885, "O251": 2.093}, "iao_charge": 1.36, "iao_charge_in_the_clean_stack": 1.35}, {"atom": "Al176", "bonds_angstrom": {"O180": 1.665, "O218": 1.791, "O187": 1.82, "O236": 1.88}, "bond_angles_degrees": [101.4, 106.8, 107.5, 109.2, 113.1, 119.0], "iao_charge": 1.4, "iao_charge_in_the_clean_stack": 1.39}, {"atom": "O241", "bonds_angstrom": {"Si209": 1.605, "Al178": 1.72}, "bond_angles_degrees": [145.1], "iao_charge": -0.91, "iao_charge_in_the_clean_stack": -0.88}, {"atom": "O183", "bonds_angstrom": {"Si173": 1.593, "Al232": 1.727}, "bond_angles_degrees": [135.7], "iao_charge": -0.93, "iao_charge_in_the_clean_stack": -0.9}, {"atom": "Al234", "bonds_angstrom": {"O263": 1.736, "O202": 1.749, "O187": 1.789, "O240": 1.861}, "bond_angles_degrees": [84.6, 95.9, 106.8, 116.0, 120.9, 127.9], "iao_charge": 1.41, "iao_charge_in_the_clean_stack": 1.37}, {"atom": "Al184", "bonds_angstrom": {"O191": 1.782, "O207": 1.786, "N10": 1.837, "O188": 1.842}, "bond_angles_degrees": [98.7, 102.7, 104.3, 111.7, 111.9, 126.7], "iao_charge": 1.29, "iao_charge_in_the_clean_stack": 1.26}], "new_bonds_angstrom": {"Al174–O251": 2.09, "Al176–O236": 1.88, "O182–Al222": 1.89, "Si199–O214": 1.72, "Al206–O249": 2.09, "Al208–O257": 1.86, "O217–Al222": 1.88, "Al222–N276": 1.99, "O225–N276": 1.29, "Al232–O270": 1.97, "O244–Al271": 1.89, "O248–N276": 1.37}, "broken_bonds_angstrom": {"O171–Al174": 2.78, "Al176–O241": 3.15, "O183–Al234": 2.78, "Al184–O251": 2.7, "Si199–O225": 3.69, "Al222–O248": 2.9, "Al223–O233": 3.06, "Al246–O260": 3.04, "O248–Al271": 3.0, "O274–Si275": 2.94}, "largest_move_of_a_host_atom_angstrom": {"within 5 Å": 3.29, "beyond": 1.12}, "hirshfeld_spins": {"N276": 0.57, "O225": 0.21, "O248": 0.11}, "hyperfine_couplings_MHz": [{"atom": "N276", "isotope": "N-14", "isotropic": 48.4, "principal_values": [6.5, 7.9, 130.9]}, {"atom": "O225", "isotope": "O-17", "isotropic": -28.1, "principal_values": [-103.7, 8.0, 11.4]}, {"atom": "Al208", "isotope": "Al-27", "isotropic": 58.5, "principal_values": [53.4, 54.0, 68.0]}, {"atom": "O248", "isotope": "O-17", "isotropic": -10.3, "principal_values": [-47.9, 8.2, 8.9]}], "localised_orbitals": [{"eV": -1.5, "spin": "up", "filling": 1.0, "share_on_the_near_atoms": 0.75, "largest_shares": {"N276": 0.34, "O225": 0.19, "O248": 0.12}}, {"eV": 2.31, "spin": "down", "filling": 0.0, "share_on_the_near_atoms": 0.97, "largest_shares": {"N276": 0.56, "O225": 0.2, "O248": 0.1}}], "included_correction_for_periodic_images_eV": 2.54, "near_atoms_angstrom": {"O241": [0.4, 1.46, -0.17], "O225": [0.08, -1.33, 0.96], "N276": [0.35, -1.6, -0.28], "Al178": [-1.11, 1.26, -0.96], "O219": [-1.97, -0.28, -0.66], "Al208": [1.21, -0.24, 1.84], "O267": [-0.04, -0.33, -2.57], "Al222": [-1.14, -1.72, -1.59], "Si209": [1.25, 2.37, 0.83], "O248": [1.41, -2.46, -0.41], "O190": [1.07, 1.49, 2.21], "O274": [2.69, -0.72, 1.31], "O218": [-1.99, 2.6, -0.24], "O185": [-1.06, 1.9, -2.68], "Si255": [0.29, 1.18, -3.29], "O263": [-1.64, -3.26, -0.65], "Si199": [2.76, -2.42, -1.35], "O236": [0.46, 3.89, 1.06], "Al176": [-1.41, 3.74, 1.01], "O180": [-1.91, 3.21, 2.51], "O266": [3.97, -2.46, -0.29], "O250": [-4.1, -2.48, 0.24], "Al234": [-0.8, -4.76, -0.42], "Al232": [-3.41, -3.33, -1.34], "O202": [0.77, -5.01, 0.32], "O211": [-5.07, -0.4, -0.91], "O240": [0.09, -5.13, -2.01], "O191": [3.9, -1.44, 3.63], "O187": [-2.04, 5.33, 0.37], "O251": [5.4, -1.35, 1.43], "Al174": [5.7, -2.08, -0.51], "O183": [-3.5, -5.02, -1.0], "O207": [-5.08, -0.2, 3.59], "Al253": [-4.72, -3.78, 1.73], "O270": [-5.24, -2.97, -2.0], "O188": [-4.71, -2.92, 3.34], "Si173": [-3.75, 5.53, 0.29], "O171": [5.31, -4.38, 0.99], "Si179": [4.3, 5.64, 0.46], "Al184": [5.6, -1.72, 4.1], "N10": [5.55, -1.87, 5.93]}}}, {"charge": "+3", "formation_energy_eV": {"HSE06": 3.47, "HISS": 2.59}, "in_HSE06": {"net_spin_moment_mu_B": 0, "atoms": [{"atom": "N276", "bonds_angstrom": {"O225": 1.229, "Al208": 1.907, "Al222": 1.993}, "bond_angles_degrees": [79.2, 112.2, 162.8], "iao_charge": -0.12}, {"atom": "O171", "bonds_angstrom": {"Si179": 1.674, "Al253": 1.742}, "bond_angles_degrees": [139.9], "iao_charge": -0.89, "iao_charge_in_the_clean_stack": -0.88}, {"atom": "Al174", "bonds_angstrom": {"O270": 1.722, "O266": 1.852, "O211": 1.865, "O250": 1.969, "O251": 2.095}, "iao_charge": 1.34, "iao_charge_in_the_clean_stack": 1.35}, {"atom": "Al184", "bonds_angstrom": {"O191": 1.711, "O207": 1.791, "O188": 1.818, "N10": 1.828}, "bond_angles_degrees": [101.0, 102.1, 103.3, 114.5, 116.1, 119.6], "iao_charge": 1.28, "iao_charge_in_the_clean_stack": 1.26}, {"atom": "O251", "bonds_angstrom": {"Si169": 1.694, "Al230": 1.831, "Al174": 2.095}, "bond_angles_degrees": [98.3, 122.2, 129.8], "iao_charge": -0.88, "iao_charge_in_the_clean_stack": -0.9}, {"atom": "Si199", "bonds_angstrom": {"O197": 1.549, "O266": 1.628, "O248": 1.631, "O214": 1.711}, "bond_angles_degrees": [88.9, 103.9, 112.3, 114.0, 117.3, 118.0], "iao_charge": 1.79, "iao_charge_in_the_clean_stack": 1.77}, {"atom": "O225", "bonds_angstrom": {"N276": 1.229}, "iao_charge": -0.17, "iao_charge_in_the_clean_stack": -0.93}, {"atom": "O219", "bonds_angstrom": {"Al261": 1.736, "Al178": 1.742}, "bond_angles_degrees": [124.4], "iao_charge": -0.9, "iao_charge_in_the_clean_stack": -0.91}], "new_bonds_angstrom": {"Al174–O251": 2.09, "Al176–O236": 2.26, "Si199–O214": 1.71, "Al208–O257": 1.8, "Al208–N276": 1.91, "O217–Al222": 1.88, "Al222–N276": 1.99, "O225–N276": 1.23}, "broken_bonds_angstrom": {"O171–Al174": 2.71, "Al184–O251": 2.79, "Si199–O225": 3.23, "O219–Al222": 2.52, "Al223–O233": 2.69}, "largest_move_of_a_host_atom_angstrom": {"within 5 Å": 1.35, "beyond": 0.6}, "localised_orbitals": [{"eV": 1.25, "spin": "up", "filling": 0.0, "share_on_the_near_atoms": 0.98, "largest_shares": {"N276": 0.51, "O225": 0.36}}, {"eV": 1.26, "spin": "down", "filling": 0.0, "share_on_the_near_atoms": 0.98, "largest_shares": {"N276": 0.51, "O225": 0.36}}], "included_correction_for_periodic_images_eV": 1.46, "near_atoms_angstrom": {"N276": [0.46, -0.68, 0.21], "O225": [1.37, 0.07, -0.14], "O219": [-1.91, -0.13, -0.54], "Al208": [1.11, -0.1, 1.9], "Al178": [-1.38, 1.48, -0.93], "Al222": [-0.19, -1.82, -1.29], "O241": [-0.11, 2.38, 0.01], "O267": [0.19, -0.44, -2.5], "O190": [1.16, 1.62, 2.12], "Si209": [1.29, 2.72, 0.9], "O248": [1.41, -2.7, -0.84], "O263": [-1.27, -2.94, -0.43], "O185": [-1.04, 1.81, -2.66], "Si255": [0.36, 1.09, -3.2], "O274": [2.52, -1.04, 2.11], "Al261": [-3.5, -0.53, 0.04], "O218": [-2.54, 2.56, -0.23], "Si199": [2.89, -2.44, -1.49], "O197": [3.03, -1.33, -2.55], "O266": [3.85, -2.25, -0.19], "Al230": [3.8, -2.17, 1.76], "O250": [-4.06, -2.39, 0.22], "O211": [-5.11, -0.29, -0.86], "O214": [2.82, -4.0, -2.19], "O251": [5.39, -1.33, 1.42], "O191": [4.07, -1.62, 3.69], "Si169": [-5.52, 0.17, 1.95], "Al174": [5.65, -1.98, -0.56], "Al253": [-4.7, -3.63, 1.69], "O207": [-5.16, -0.11, 3.58], "O188": [-4.65, -2.89, 3.34], "O270": [5.71, -2.79, -2.08], "O171": [5.31, -4.2, 0.95], "Al184": [5.72, -1.7, 4.16], "Si179": [4.63, -5.62, 0.39], "N10": [5.59, -1.89, 5.97]}}, "higher_forms_without_the_electronic_search": {"HSE06": [{"eV_higher": 0.11, "net_spin_moment_mu_B": 2, "new_bonds_angstrom": {"Al174–O251": 2.1, "Si199–O214": 1.71, "Al208–O257": 1.75, "Al208–N276": 1.91, "O217–Al222": 1.9, "Al222–N276": 2.14, "O225–N276": 1.23}, "broken_bonds_angstrom": {"O171–Al174": 2.7, "Al184–O251": 2.79, "Si199–O225": 2.97, "Al208–O225": 2.4, "O219–Al222": 2.5, "Al223–O233": 2.63}}]}}, {"charge": "+2", "formation_energy_eV": {"HSE06": 3.38, "HISS": 2.75}, "in_HSE06": {"net_spin_moment_mu_B": 1, "atoms": [{"atom": "N276", "bonds_angstrom": {"O225": 1.38, "Al208": 1.863, "Al222": 2.014}, "bond_angles_degrees": [85.8, 110.4, 156.6], "iao_charge": -0.32}, {"atom": "O171", "bonds_angstrom": {"Si179": 1.705, "Al253": 1.761}, "bond_angles_degrees": [136.7], "iao_charge": -0.88, "iao_charge_in_the_clean_stack": -0.88}, {"atom": "Al174", "bonds_angstrom": {"O270": 1.713, "O266": 1.866, "O211": 1.934, "O250": 2.007, "O251": 2.182}, "iao_charge": 1.34, "iao_charge_in_the_clean_stack": 1.35}, {"atom": "Al184", "bonds_angstrom": {"O191": 1.704, "O207": 1.802, "O188": 1.82, "N10": 1.846}, "bond_angles_degrees": [99.3, 100.8, 104.0, 113.3, 117.3, 122.4], "iao_charge": 1.28, "iao_charge_in_the_clean_stack": 1.26}, {"atom": "O251", "bonds_angstrom": {"Si169": 1.686, "Al230": 1.805, "Al174": 2.182}, "bond_angles_degrees": [94.5, 122.8, 129.6], "iao_charge": -0.89, "iao_charge_in_the_clean_stack": -0.9}, {"atom": "Al223", "bonds_angstrom": {"O202": 1.733, "O236": 1.781, "O254": 1.782, "O186": 1.815}, "bond_angles_degrees": [87.9, 103.5, 104.9, 110.9, 123.0, 125.1], "iao_charge": 1.4, "iao_charge_in_the_clean_stack": 1.37}, {"atom": "O233", "bonds_angstrom": {"Si205": 1.593, "Al230": 1.733}, "bond_angles_degrees": [153.1], "iao_charge": -0.91, "iao_charge_in_the_clean_stack": -0.86}], "new_bonds_angstrom": {"Al174–O251": 2.18, "Al176–O236": 2.25, "Al208–O257": 1.79, "Al208–N276": 1.86, "O217–Al222": 1.99, "Al222–N276": 2.01, "O225–N276": 1.38}, "broken_bonds_angstrom": {"O171–Al174": 2.38, "Al184–O251": 2.67, "Al223–O233": 2.84}, "largest_move_of_a_host_atom_angstrom": {"within 5 Å": 1.11, "beyond": 0.5}, "hirshfeld_spins": {"N276": 0.65, "O225": 0.2}, "hyperfine_couplings_MHz": [{"atom": "N276", "isotope": "N-14", "isotropic": 32.9, "principal_values": [-7.0, -5.5, 111.3]}, {"atom": "O225", "isotope": "O-17", "isotropic": -41.1, "principal_values": [-110.8, -7.8, -4.6]}, {"atom": "Al208", "isotope": "Al-27", "isotropic": -23.5, "principal_values": [-26.9, -23.9, -19.6]}, {"atom": "Si199", "isotope": "Si-29", "isotropic": -18.4, "principal_values": [-25.4, -15.2, -14.6]}], "localised_orbitals": [{"eV": 2.0, "spin": "down", "filling": 0.0, "share_on_the_near_atoms": 0.98, "largest_shares": {"N276": 0.62, "O225": 0.18}}], "included_correction_for_periodic_images_eV": 0.63, "near_atoms_angstrom": {"N276": [0.51, -0.53, 0.21], "O225": [1.8, -0.24, -0.21], "O219": [-1.9, -0.24, -0.66], "Al222": [-0.44, -1.65, -1.17], "Al178": [-1.31, 1.41, -0.93], "Al208": [1.1, -0.05, 1.91], "O241": [-0.04, 2.35, -0.01], "O267": [0.15, -0.41, -2.49], "O190": [1.27, 1.67, 2.09], "O248": [1.27, -2.57, -0.88], "Si199": [2.52, -1.57, -1.04], "Si209": [1.36, 2.74, 0.84], "O263": [-1.39, -2.95, -0.38], "O185": [-1.04, 1.82, -2.66], "Si255": [0.34, 1.09, -3.23], "O274": [2.47, -1.05, 2.23], "O218": [-2.47, 2.51, -0.25], "O266": [3.75, -2.05, -0.07], "O236": [0.75, 4.19, 1.33], "Al230": [3.83, -2.06, 1.84], "O202": [0.63, -4.66, 0.54], "O250": [-4.08, -2.43, 0.22], "O211": [-5.18, -0.39, -0.87], "O233": [3.35, -3.54, 2.61], "O191": [4.12, -1.5, 3.73], "Si169": [-5.44, 0.19, 1.9], "O251": [5.44, -1.33, 1.49], "Al174": [5.56, -2.14, -0.53], "O254": [3.0, -5.22, 0.27], "Al223": [1.75, -5.59, 1.49], "Al253": [-4.67, -3.61, 1.65], "O207": [-5.07, -0.07, 3.53], "O188": [-4.62, -2.88, 3.33], "O186": [1.94, -5.38, 3.28], "O171": [5.36, -4.11, 0.79], "O270": [5.8, -2.95, -2.02], "Si205": [3.33, -4.56, 3.84], "Si179": [4.64, -5.59, 0.32], "Al184": [5.77, -1.65, 4.12], "N10": [5.62, -1.87, 5.95]}}}, {"charge": "+1", "formation_energy_eV": {"HSE06": 3.81, "HISS": 3.67, "r²SCAN": 4.53}, "in_HSE06": {"net_spin_moment_mu_B": 0, "atoms": [{"atom": "N276", "bonds_angstrom": {"O225": 1.55, "Al208": 1.858, "Al222": 1.96, "Al178": 2.062}, "bond_angles_degrees": [71.1, 92.6, 107.9, 119.6, 125.0, 138.4], "iao_charge": -0.63}, {"atom": "Al184", "bonds_angstrom": {"O191": 1.715, "O207": 1.798, "O188": 1.832, "N10": 1.855}, "bond_angles_degrees": [99.1, 103.1, 104.7, 111.8, 114.1, 124.1], "iao_charge": 1.28, "iao_charge_in_the_clean_stack": 1.26}, {"atom": "O251", "bonds_angstrom": {"Si169": 1.679, "Al230": 1.802, "Al174": 2.264}, "bond_angles_degrees": [91.0, 123.6, 130.6], "iao_charge": -0.9, "iao_charge_in_the_clean_stack": -0.9}, {"atom": "Al223", "bonds_angstrom": {"O202": 1.736, "O236": 1.748, "O254": 1.79, "O186": 1.83}, "bond_angles_degrees": [87.7, 93.5, 108.6, 110.4, 123.3, 132.7], "iao_charge": 1.4, "iao_charge_in_the_clean_stack": 1.37}, {"atom": "O233", "bonds_angstrom": {"Si205": 1.61, "Al230": 1.746}, "bond_angles_degrees": [149.0], "iao_charge": -0.9, "iao_charge_in_the_clean_stack": -0.86}], "new_bonds_angstrom": {"Al174–O251": 2.26, "Al178–N276": 2.06, "Al208–O257": 1.93, "Al208–N276": 1.86, "O217–Al222": 2.12, "Al222–N276": 1.96, "O225–N276": 1.55}, "broken_bonds_angstrom": {"Al184–O251": 2.57, "Al223–O233": 2.62}, "largest_move_of_a_host_atom_angstrom": {"within 5 Å": 0.95, "beyond": 0.39}, "localised_orbitals": [{"eV": -1.01, "spin": "both", "filling": 1.0, "share_on_the_near_atoms": 0.45, "largest_shares": {"N276": 0.22, "O270": 0.17, "O182": 0.15, "O225": 0.11}}], "included_correction_for_periodic_images_eV": 0.15, "near_atoms_angstrom": {"N276": [0.25, -0.16, 0.06], "Al178": [-1.04, 1.24, -0.74], "O225": [1.77, -0.04, -0.21], "Al222": [-0.45, -1.59, -1.08], "Al208": [1.14, 0.01, 1.69], "O219": [-2.0, -0.33, -0.68], "O267": [0.17, -0.48, -2.53], "O241": [0.01, 2.67, 0.05], "O248": [1.26, -2.47, -0.8], "Si199": [2.46, -1.39, -0.96], "O190": [1.34, 1.72, 2.07], "O185": [-0.95, 1.77, -2.56], "O263": [-1.36, -2.96, -0.33], "O218": [-2.39, 2.34, -0.23], "Si209": [1.42, 2.91, 0.93], "Si255": [0.38, 1.02, -3.21], "O274": [2.43, -1.05, 2.18], "Al230": [3.8, -2.04, 1.84], "O202": [0.68, -4.61, 0.57], "O236": [1.0, 4.33, 1.6], "O233": [3.37, -3.57, 2.57], "O191": [4.04, -1.52, 3.73], "O251": [5.42, -1.3, 1.56], "Si169": [-5.48, 0.23, 1.95], "Al174": [5.51, -2.18, -0.53], "Al223": [1.85, -5.44, 1.54], "O254": [3.04, -5.13, 0.24], "O207": [-5.12, -0.05, 3.58], "O188": [-4.64, -2.87, 3.32], "O186": [1.94, -5.29, 3.36], "Si205": [3.34, -4.51, 3.87], "Al184": [5.71, -1.64, 4.09], "N10": [5.61, -1.86, 5.93]}}, "change of HSE06's formation energy in a cell of twice the area, eV": 0.03, "higher_forms_without_the_electronic_search": {"r²SCAN": [{"eV_higher": 0.32, "net_spin_moment_mu_B": 0, "new_bonds_angstrom": {"Al178–N276": 1.92, "Al208–N276": 2.02, "O217–Al222": 1.94, "O219–N276": 1.59, "Al222–N276": 1.96, "Al231–O256": 2.15}, "broken_bonds_angstrom": {"O219–Al222": 2.8}}, {"eV_higher": 0.42, "net_spin_moment_mu_B": 0, "new_bonds_angstrom": {"O157–Si255": 1.72, "Al174–O251": 2.27, "Al178–O267": 1.92, "Al178–N276": 2.04, "Al208–O257": 1.98, "Al208–N276": 1.85, "O217–Al222": 2.06, "Al222–N276": 2.08, "O225–N276": 1.64}, "broken_bonds_angstrom": {"Al178–O241": 2.72, "O183–Al234": 2.91, "Al184–O251": 2.54, "Si255–O267": 2.68}}]}}, {"charge": "0", "formation_energy_eV": {"HSE06": 4.97, "HISS": 5.01, "r²SCAN": 4.95}, "in_HSE06": {"net_spin_moment_mu_B": 1, "atoms": [{"atom": "N276", "bonds_angstrom": {"Al208": 1.887, "Al178": 1.904, "Al222": 1.947}, "bond_angles_degrees": [102.4, 117.1, 137.0], "iao_charge": -0.75}, {"atom": "Al178", "bonds_angstrom": {"O219": 1.764, "O218": 1.787, "O185": 1.9, "N276": 1.904}, "bond_angles_degrees": [86.6, 100.1, 100.7, 115.3, 116.7, 135.9], "iao_charge": 1.31, "iao_charge_in_the_clean_stack": 1.35}, {"atom": "O241", "bonds_angstrom": {"Si209": 1.63, "Al176": 1.759}, "bond_angles_degrees": [119.0], "iao_charge": -0.92, "iao_charge_in_the_clean_stack": -0.88}, {"atom": "O219", "bonds_angstrom": {"Al261": 1.681, "Al178": 1.764}, "bond_angles_degrees": [132.7], "iao_charge": -0.92, "iao_charge_in_the_clean_stack": -0.91}, {"atom": "Al222", "bonds_angstrom": {"O263": 1.777, "O248": 1.803, "O267": 1.856, "N276": 1.947, "O217": 2.118}, "iao_charge": 1.31, "iao_charge_in_the_clean_stack": 1.36}], "new_bonds_angstrom": {"Al178–N276": 1.9, "Al208–N276": 1.89, "O217–Al222": 2.12, "Al222–N276": 1.95}, "broken_bonds_angstrom": {"Al178–O241": 2.56, "O219–Al222": 2.75}, "largest_move_of_a_host_atom_angstrom": {"within 5 Å": 0.39, "beyond": 0.2}, "hirshfeld_spins": {"N276": 0.77}, "hyperfine_couplings_MHz": [{"atom": "N276", "isotope": "N-14", "isotropic": 26.9, "principal_values": [-13.2, -13.0, 106.8]}, {"atom": "Al178", "isotope": "Al-27", "isotropic": -42.7, "principal_values": [-44.6, -42.7, -40.9]}, {"atom": "Al208", "isotope": "Al-27", "isotropic": -33.0, "principal_values": [-35.9, -34.8, -28.3]}, {"atom": "O225", "isotope": "O-17", "isotropic": -17.0, "principal_values": [-35.7, -7.7, -7.7]}], "localised_orbitals": [{"eV": 3.1, "spin": "down", "filling": 0.0, "share_on_the_near_atoms": 0.96, "largest_shares": {"N276": 0.72}}], "included_correction_for_periodic_images_eV": 0.0, "near_atoms_angstrom": {"N276": [0.0, 0.0, 0.0], "Al208": [1.56, 0.27, 1.03], "Al178": [-1.36, 1.08, -0.78], "Al222": [-0.07, -1.61, -1.09], "O219": [-2.43, -0.31, -0.58], "O225": [2.58, 0.08, -0.37], "O267": [0.3, -0.52, -2.54], "O248": [1.53, -2.38, -0.78], "O263": [-1.13, -2.78, -0.26], "O241": [0.06, 3.01, 0.1], "O190": [1.45, 1.8, 1.96], "O185": [-1.03, 1.65, -2.56], "O274": [2.26, -0.97, 2.07], "Si199": [2.83, -1.36, -1.0], "Si255": [0.37, 1.0, -3.19], "O218": [-2.42, 2.4, -0.22], "Si209": [1.43, 3.16, 0.98], "Al176": [-1.46, 3.53, 0.82], "Al261": [-3.87, -0.52, 0.27], "O217": [-0.38, -2.79, -2.82]}}, "change of HSE06's formation energy in a cell of twice the area, eV": -0.03, "higher_forms_without_the_electronic_search": {"HSE06": [{"eV_higher": 0.24, "net_spin_moment_mu_B": 1, "new_bonds_angstrom": {"Al174–O225": 1.98, "Al174–O251": 2.08, "Al176–O226": 2.14, "Al178–N276": 2.03, "Si199–N276": 1.77, "Al208–O245": 1.99, "Al208–N276": 2.02, "O217–Al222": 1.9, "O266–Al271": 1.75}, "broken_bonds_angstrom": {"O171–Al174": 3.44, "Al174–O250": 3.16, "O183–Al234": 3.05, "Al184–O251": 2.78, "Si199–O266": 2.81, "O240–Al271": 3.31}}], "r²SCAN": [{"eV_higher": 0.16, "net_spin_moment_mu_B": 1, "new_bonds_angstrom": {"Al174–O225": 1.98, "Al174–O251": 2.07, "Al176–O226": 2.16, "Al178–N276": 2.03, "Si199–N276": 1.76, "Al208–O245": 2.0, "Al208–N276": 2.02, "O217–Al222": 1.9, "O266–Al271": 1.75}, "broken_bonds_angstrom": {"O171–Al174": 3.41, "Al174–O250": 3.15, "O183–Al234": 3.06, "Al184–O251": 2.79, "Si199–O266": 2.79, "O240–Al271": 3.3}}, {"eV_higher": 0.68, "net_spin_moment_mu_B": 1, "new_bonds_angstrom": {"O157–Si255": 1.73, "Al178–O267": 2.04, "Al178–N276": 1.94, "Al208–N276": 1.85, "Al222–N276": 1.91}, "broken_bonds_angstrom": {"Al178–O241": 2.94, "O219–Al222": 2.48, "Si255–O267": 2.68}}]}}, {"charge": "−1", "formation_energy_eV": {"HSE06": 6.37, "HISS": 7.14, "r²SCAN": 5.76}, "in_HSE06": {"net_spin_moment_mu_B": 0, "atoms": [{"atom": "N276", "bonds_angstrom": {"Si199": 1.831, "Al208": 1.906, "Al222": 1.917, "Al178": 1.93}, "bond_angles_degrees": [86.8, 86.8, 95.1, 123.1, 127.8, 133.6], "iao_charge": -1.11}, {"atom": "O154", "bonds_angstrom": {"Si238": 1.58, "Ga139": 1.81}, "bond_angles_degrees": [152.7], "iao_charge": -0.87, "iao_charge_in_the_clean_stack": -0.85}, {"atom": "Al235", "bonds_angstrom": {"O157": 1.706, "O203": 1.773, "O153": 1.795, "O185": 1.824}, "bond_angles_degrees": [100.5, 105.0, 109.6, 110.1, 111.4, 119.0], "iao_charge": 1.35, "iao_charge_in_the_clean_stack": 1.32}, {"atom": "O156", "bonds_angstrom": {"Si255": 1.589, "Ga141": 1.844}, "bond_angles_degrees": [154.3], "iao_charge": -0.85, "iao_charge_in_the_clean_stack": -0.82}, {"atom": "Al189", "bonds_angstrom": {"O217": 1.701, "O155": 1.795, "O152": 1.83, "O267": 1.845}, "bond_angles_degrees": [92.6, 95.3, 101.8, 119.0, 123.6, 124.3], "iao_charge": 1.36, "iao_charge_in_the_clean_stack": 1.34}, {"atom": "O171", "bonds_angstrom": {"Si179": 1.585, "Al253": 1.719}, "bond_angles_degrees": [157.0], "iao_charge": -0.91, "iao_charge_in_the_clean_stack": -0.88}, {"atom": "Al174", "bonds_angstrom": {"O270": 1.735, "O266": 1.847, "O197": 1.888, "O225": 2.092, "O211": 2.119}, "iao_charge": 1.33, "iao_charge_in_the_clean_stack": 1.35}, {"atom": "O250", "bonds_angstrom": {"Al261": 1.778, "Al232": 1.812, "Al253": 1.813}, "bond_angles_degrees": [102.1, 114.7, 143.2], "iao_charge": -0.92, "iao_charge_in_the_clean_stack": -0.87}], "new_bonds_angstrom": {"Al174–O197": 1.89, "Al174–O225": 2.09, "Al176–O226": 2.1, "Al178–N276": 1.93, "Al181–O200": 2.04, "O196–Al243": 2.13, "O198–Al246": 2.08, "Si199–O267": 1.82, "Si199–N276": 1.83, "Al208–N276": 1.91, "Al222–N276": 1.92, "O266–Al271": 1.81}, "broken_bonds_angstrom": {"O154–Al235": 2.88, "O156–Al189": 2.6, "O171–Al174": 4.04, "Al174–O250": 3.76, "O183–Al234": 2.92, "Si199–O266": 2.97, "Al222–O267": 2.78, "O240–Al271": 3.39}, "largest_move_of_a_host_atom_angstrom": {"within 5 Å": 1.65, "beyond": 0.94}, "included_correction_for_periodic_images_eV": 0.05, "near_atoms_angstrom": {"N276": [0.55, 0.11, -0.3], "Al222": [-0.46, -1.52, -0.35], "Al178": [-0.95, 1.26, -0.67], "O219": [-1.95, -0.41, -0.32], "Al208": [1.97, 0.4, 0.93], "Si199": [1.78, -0.75, -1.36], "O248": [1.2, -2.21, -0.82], "O241": [-0.12, 2.83, 0.09], "O267": [0.61, -0.59, -2.75], "O190": [1.44, 1.79, 1.95], "O225": [3.06, -0.09, -0.46], "O185": [-0.82, 1.56, -2.59], "O274": [2.38, -0.91, 2.02], "O218": [-2.43, 2.26, -0.44], "O263": [-1.25, -3.11, -0.26], "Si209": [1.32, 3.09, 0.9], "Si255": [0.52, 0.96, -3.34], "Al261": [-3.68, -0.65, 0.16], "O197": [2.97, -1.31, -2.44], "O217": [-0.61, -3.06, -2.93], "Al189": [-0.05, -1.82, -3.96], "Al232": [-2.94, -3.11, -0.94], "O266": [3.73, -2.53, -0.01], "O250": [-3.84, -2.39, 0.47], "Al174": [4.46, -1.41, -1.28], "O156": [0.27, 0.6, -4.86], "Al235": [-1.6, 2.72, -3.76], "O203": [-2.54, 3.73, -2.64], "O152": [-1.67, -1.67, -4.8], "O211": [-5.3, -0.31, -0.71], "O155": [1.51, -2.04, -4.83], "O153": [-2.68, 1.7, -4.77], "O157": [-0.4, 3.45, -4.73], "Al253": [-4.49, -3.61, 1.64], "O270": [5.42, -2.44, -2.29], "Ga141": [0.57, 0.76, -6.68], "Si238": [-3.46, 4.89, -3.39], "Si179": [4.35, 5.69, 0.66], "O171": [5.64, -4.5, 1.04], "O154": [-3.65, 4.4, -4.88], "Ga139": [-3.43, 4.57, -6.67]}}, "change of HSE06's formation energy in a cell of twice the area, eV": 0.11, "higher_forms_without_the_electronic_search": {"r²SCAN": [{"eV_higher": 0.47, "net_spin_moment_mu_B": 0, "new_bonds_angstrom": {"Al174–O225": 1.99, "Al174–O251": 2.1, "Al176–O226": 2.11, "Al178–N276": 2.04, "Al181–O200": 2.03, "O196–Al243": 2.07, "O198–Al246": 2.1, "Si199–N276": 1.75, "Al208–O245": 2.11, "Al208–N276": 1.96, "Al222–N276": 2.05, "O266–Al271": 1.78}, "broken_bonds_angstrom": {"O154–Al235": 2.9, "O156–Al189": 2.37, "O171–Al174": 3.55, "Al174–O250": 3.17, "O183–Al234": 2.89, "Al184–O251": 2.74, "Si199–O266": 2.88, "O240–Al271": 3.49}}, {"eV_higher": 0.61, "net_spin_moment_mu_B": 0, "new_bonds_angstrom": {"Al178–N276": 1.8, "Al208–N276": 1.8, "O219–Al232": 2.06, "Al222–N276": 1.8, "Al231–O256": 2.16}, "broken_bonds_angstrom": {"Al174–O211": 2.56, "Al178–O241": 2.79, "O219–Al222": 2.82}}, {"eV_higher": 0.78, "net_spin_moment_mu_B": 0, "new_bonds_angstrom": {"Al178–N276": 1.89, "O198–Al246": 2.09, "Al208–N276": 1.91, "O217–Al222": 1.96, "O219–Al232": 2.01, "Al222–N276": 2.13, "Al231–O256": 2.08, "Si255–N276": 1.77}, "broken_bonds_angstrom": {"O154–Al235": 3.15, "O156–Si255": 3.04, "Al174–O211": 2.74, "Al178–O241": 2.85, "O219–Al222": 3.11}}, {"eV_higher": 0.91, "net_spin_moment_mu_B": 0, "new_bonds_angstrom": {"Al178–N276": 1.78, "Al206–O249": 2.12, "Al208–N276": 1.79, "O219–Al232": 1.8, "Al222–N276": 1.79, "Al231–O256": 2.09}, "broken_bonds_angstrom": {"Al174–O211": 2.74, "Al178–O219": 2.79, "O219–Al222": 2.67}}]}}], "to_add_to_HSE06's_formation_energies_eV": {"with N from GaN that is in equilibrium with the element Ga": 1.12}, "charges_tried_and_not_held": {"r²SCAN": {"+3": "a hole lay in the stack's own filled states, wholly or in part", "+2": "the charge or a change of bonds went elsewhere in the stack"}}, "agreement_of_the_functionals": {"formation_energies_of_one_sign": "7 of 7"}, "run_times": ["r²SCAN relaxation in our DFT code (275 atoms): 123 s on 16 vCPUs (AMD EPYC).", "search of the defect's forms with the learned potential PET-MAD, 2 runs (275 atoms): 228 to 360 s each on 16 vCPUs (AMD EPYC, Intel Xeon).", "r²SCAN single point with a search for lower states in our DFT code (275 atoms): 134 s on 16 vCPUs (AMD EPYC).", "r²SCAN rough single points on the proposed forms in our DFT code, 5 runs (275 atoms): 154 to 375 s each on 16 vCPUs (AMD EPYC 9755, Intel Xeon 6975P-C, Intel Xeon Platinum 8375C, Intel Xeon Platinum 8488C).", "r²SCAN relaxation in our DFT code, 30 runs (275 atoms): 12 to 36 s each on one H100.", "relaxations with a learned potential, and not DFT, 6 runs (275 atoms): 11 to 20 s each on one shared H100.", "r²SCAN single point with a search for lower states in our DFT code, 4 runs (275 atoms): 13 to 20 s each on one H100.", "HSE06 relaxation in our DFT code (275 atoms): 426 s on 16 vCPUs (AMD EPYC).", "HSE06 single point with a search for lower states in our DFT code (275 atoms): 43 s on one H200.", "HSE06 relaxation in our DFT code, 17 runs (275 to 550 atoms): 23 to 151 s each on one H100.", "HSE06 single point with a search for lower states in our DFT code, 12 runs (275 atoms): 39 to 166 s each on one H100.", "HISS single point with a search for lower states in our DFT code, 8 runs (275 atoms): 54 to 196 s each on one H100.", "TASK single point with a search for lower states in our DFT code, 7 runs (275 atoms): 13 to 42 s each on one H100.", "TASK single point with a search for lower states in our DFT code (275 atoms): 131 s on 16 vCPUs (AMD EPYC).", "HSE06 relaxation in our DFT code (550 atoms): 34 s on one H200."]}